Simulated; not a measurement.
{"series": "The Σ67 (776)[1-10] symmetric tilt boundary in bcc crystals", "what_changes": "the crystal", "about": "These values are gathered from the members' own records, and the series may have further members that aren't given here. A pair of members is compared in the methods that have both. The methods disagree on it if two put it in opposite orders, each by more than any stated margin, and it's otherwise too close to tell if one is within that margin. Signs are counted likewise. A percentage is null where the mean size is within the margin. Agreement between methods doesn't show that they're right.", "quantities": [{"quantity": "the boundary's energy, in J/m²", "methods_and_checks": ["DFT at 0 K in the DFT code, on the lowest form that a search with potentials found, but for any that was set aside. r²SCAN relaxed it, and PBEsol and RPBE are single points, scaled to their own bulk volumes. The parted faces keep the boundary's repeat, with no larger reconstruction, and may keep part of the boundary. This sort missed its lab check, of clean boundaries in metals. The median of three of our higher-energy boundaries stood for a polycrystal. The energies were measured hot, and ours are at 0 K. Works of separation are unchecked."], "members": [{"member": "Mo", "r²SCAN": 2.127, "PBEsol": 2.056, "RPBE": 1.886}, {"member": "Ta", "note": "The grains are distorted even in their middles (an atom's neighbours lie up to 0.22 Å from their places), so the two boundaries interact. ", "r²SCAN": 1.45, "PBEsol": 1.488, "RPBE": 1.337}, {"member": "W", "r²SCAN": 2.722, "PBEsol": 2.596, "RPBE": 2.41}], "agreement": {"margin": 0.02, "all methods": {"on_each_member's_sign": {"agree": 3, "disagree": 0}, "on_each_pair's_order": {"agree": 3, "disagree": 0}}, "PBEsol against r²SCAN": {"on_each_member's_sign": {"agree": 3, "disagree": 0}, "on_each_pair's_order": {"agree": 3, "disagree": 0}, "mean_difference": -0.053, "mean_absolute_difference_as_percent_of_the_mean_size": 3.7, "mean_absolute_difference_in_changes_between_members_as_percent_of_their_mean_size": 12.9}, "RPBE against r²SCAN": {"on_each_member's_sign": {"agree": 3, "disagree": 0}, "on_each_pair's_order": {"agree": 3, "disagree": 0}, "mean_difference": -0.222, "mean_absolute_difference_as_percent_of_the_mean_size": 10.6, "mean_absolute_difference_in_changes_between_members_as_percent_of_their_mean_size": 15.6}}}, {"quantity": "the work of separation, in J/m²", "methods_and_checks": ["DFT at 0 K in the DFT code, on the lowest form that a search with potentials found, but for any that was set aside. r²SCAN relaxed it, and PBEsol and RPBE are single points, scaled to their own bulk volumes. The parted faces keep the boundary's repeat, with no larger reconstruction, and may keep part of the boundary. This sort missed its lab check, of clean boundaries in metals. The median of three of our higher-energy boundaries stood for a polycrystal. The energies were measured hot, and ours are at 0 K. Works of separation are unchecked."], "members": [{"member": "Mo", "r²SCAN": 4.36, "PBEsol": 4.68, "RPBE": 3.77}, {"member": "Ta", "note": "The grains are distorted even in their middles (an atom's neighbours lie up to 0.22 Å from their places), so the two boundaries interact. ", "r²SCAN": 4.43, "PBEsol": 4.49, "RPBE": 3.79}, {"member": "W", "r²SCAN": 5.06, "PBEsol": 5.28, "RPBE": 4.4}], "agreement": {"margin": 0.04, "all methods": {"on_each_member's_sign": {"agree": 3, "disagree": 0}, "on_each_pair's_order": {"agree": 2, "disagree": 1}}, "PBEsol against r²SCAN": {"on_each_member's_sign": {"agree": 3, "disagree": 0}, "on_each_pair's_order": {"agree": 2, "disagree": 1}, "mean_difference": 0.2, "mean_absolute_difference_as_percent_of_the_mean_size": 4.3, "mean_absolute_difference_in_changes_between_members_as_percent_of_their_mean_size": 37.1}, "RPBE against r²SCAN": {"on_each_member's_sign": {"agree": 3, "disagree": 0}, "on_each_pair's_order": {"agree": 2, "disagree": 0, "too_close_to_tell": 1}, "mean_difference": -0.63, "mean_absolute_difference_as_percent_of_the_mean_size": 13.6, "mean_absolute_difference_in_changes_between_members_as_percent_of_their_mean_size": 10.0}}}, {"quantity": "the excess volume, in Å³/Å²", "methods_and_checks": ["DFT at 0 K in the DFT code, on the lowest form that a search with potentials found, but for any that was set aside. r²SCAN relaxed it, and PBEsol and RPBE are single points, scaled to their own bulk volumes. The parted faces keep the boundary's repeat, with no larger reconstruction, and may keep part of the boundary. This sort missed its lab check, of clean boundaries in metals. The median of three of our higher-energy boundaries stood for a polycrystal. The energies were measured hot, and ours are at 0 K. Works of separation are unchecked."], "members": [{"member": "Mo", "r²SCAN": 0.28}, {"member": "Ta", "note": "The grains are distorted even in their middles (an atom's neighbours lie up to 0.22 Å from their places), so the two boundaries interact. ", "r²SCAN": 0.17}, {"member": "W", "r²SCAN": 0.33}]}]}